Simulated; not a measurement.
{"formula": "Bi2W2O9", "space_group": "Pbcn", "property": "point defect", "of": {"defect": "interstitial Bi"}, "method": {"name": "DD-RSH-CAM supercell at one k-point, with the atoms held where r²SCAN left them after a search in PBEsol, and corrected for its size", "program": "VASP 6.6.1, with our DFT code for the band gap and the permittivities, and pydefect 0.10.1 for the correction", "known_error": "This sort of defect wasn't checked systematically, but donors' levels deeper than 0.1 eV were 0.4 eV from measured ones on average, and anion vacancies' 0.2 eV."}, "notes": ["Charges from +3 to −1 were calculated, in a supercell of 208 atoms whose images lie 10.9 Å apart. There, at one mean-value k-point, away from Γ, VASP relaxed 18 defect structures with PBEsol, and then, with r²SCAN, the best at each charge that the defect held. A relaxation stops, often at its first step in the second functional, once it is predicted to gain under 4 meV more in the first or 8 meV in the second, and that gain is counted. One that runs out of steps may have up to 50 meV left. The size correction (after Kumagai and Oba) uses a static permittivity of 31 to 56 by axis.", "The search stops at a charge of +3, though the defect has more electrons to lose. So a level may be missing where the Fermi level is low.", "Each charge's spin was chosen at a k-point that splits degenerate levels, and in PBEsol unless another came close there, so a higher one may be the true one. Only its likeliest places were calculated, so a lower one may have been missed. Only the nearest neighbours are listed, so longer bonds may be left out."], "caution": "Some of these results are doubtful; see the notes after them.", "structure": {"cell": {"a": 23.837, "b": 5.437, "c": 5.458}, "sites": [["Bi", "8d", 0.1963, 0.2282, 0.134], ["W", "8d", 0.0764, 0.2543, 0.6666], ["O", "4c", 0, 0.6911, 0.25], ["O", "8d", 0.0655, 0.0423, 0.4256], ["O", "8d", 0.0879, 0.4695, 0.9937], ["O", "8d", 0.1514, 0.1809, 0.7269], ["O", "8d", 0.2498, 0.0121, 0.414]], "relaxed_in": "r²SCAN", "starting_structure": "a measured one from the Crystallography Open Database"}, "values": {"host_band_gap_eV": 4.18, "stable_charges": null, "transition_levels": [{"charges": "+3/0", "above_valence_band_eV": null, "below_conduction_band_eV": null}, {"charges": "0/-1", "above_valence_band_eV": null, "below_conduction_band_eV": null}]}, "ground_state": {"method": "r²SCAN", "program": "our DFT code", "energy_above_hull_meV_per_atom": 0, "magnetic_order": "none"}, "notes_on_the_results": {"notes": ["VASP then ran DD-RSH-CAM on four of the defect's structures and on the perfect cell, with the atoms held. Those are the states that were stable in r²SCAN or might become so, and the hybrid hasn't tested any other charge. The valence-band top is the perfect cell's highest level, moved by r²SCAN's step from its k-point to the true top, and the gap of 4.2 eV is DD-RSH-CAM's by our DFT code. These values leave out spin–orbit coupling, which narrows the ground state's gap by 0.09 eV. DD-RSH-CAM's share of exact exchange falls from 100% at short range to 18% at long range, which is the inverse of the crystal's electronic permittivity, and is half way between at 0.4 Å. Where a band edge is made of d levels whose shell isn't full, DD-RSH-CAM's gap can be far too wide: by 1 to 3 eV in the monoxides from MnO to NiO (Liu et al., 2020, J. Phys.: Condens. Matter 32, 015502). In our tests it is 0.7 eV too wide in TiO₂, whose shell is empty, and in LiCoO₂, whose cobalt has no moment, it is 6.5 eV where HSE06 gives 4.2.", "As the Fermi level rises through the gap, the defect's charge seems to go from +3 to 0, then −1. (+3/0) isn't settled: at a charge of +2, the search for a trapped electron found only one that has at most a quarter of its orbital on any one atom, and whose depth this method can't give. Such a carrier can still be a small polaron that one atom shares with its neighbours. By r²SCAN or r²SCAN+rVV10, with the self-interaction taken out, most that we examined had over two thirds of their orbital on seven atoms. Whatever that state's energy, the charges +3 and +1 cross 3.07 eV above the valence-band top and 1.12 eV below the conduction-band bottom. The charge of 0 may not be stable at all, since the state at a charge of +2 may lie lower. (0/−1) isn't settled, and came out 3.25 eV above the valence-band top and 0.93 eV below the conduction-band bottom.", "Counting from the valence-band top, the study from r²SCAN's energies, in HSE06's gap of 3.6 eV, has (+3/0) unsettled at 2.60 eV; (0/−1) at 2.79 eV. That puts (0/−1) 0.77 eV below HSE06's conduction-band bottom. Not all of that study's levels are settled.", "At a charge of +3, it has 8 O at 2.32 to 2.80 Å. At a charge of 0, with one unpaired electron and 69% of the atoms' spin on six W, it has 6 O at 2.31 to 2.43 Å. At a charge of −1, it has 8 O at 2.34 to 2.85 Å.", "At a charge of −1, DD-RSH-CAM leaves a force of 0.7 eV/Å, net of any in the perfect cell, on an atom, so that state might gain up to some tenths of an eV by relaxing.", "These further numbers aren't settled. By DD-RSH-CAM's own states, at +3, +1, 0 and −1, (+3/0) lies 1.13 eV below the conduction-band bottom.", "The remaining notes are on the crystal's structure and ground state.", "Without spin–orbit coupling, a wide gap in r²SCAN of an oxide of Bi is typically within about 10% of the measured edge of absorption."]}, "run_times": {"this_property": ["Our DFT code, r²SCAN DFPT permittivity and Born charges with their ground state (52 atoms, 24 k-points, further k-points of its own for the field's response): 84 s on 16 vCPUs (AMD EPYC).", "Our DFT code, RPA@r²SCAN dielectric matrix at one q-point with its ground state (52 atoms, 2 k-points, 2,951 empty bands, 100 eV screening cutoff): 6.0 min on 16 vCPUs (AMD EPYC).", "Our DFT code, DD-RSH-CAM single point (52 atoms, 18 k-points): 5.5 min on 32 vCPUs (AMD EPYC).", "Our DFT code, DD-RSH-CAM's screened stand-in single point with band energies (52 atoms, 18 k-points, bands at 4 k-points): 8.8 min on 32 vCPUs (AMD EPYC).", "Our DFT code, r²SCAN single point (52 atoms, 18 k-points): 34 s on 4 vCPUs (AMD EPYC).", "Our DFT code, HSE06 single point with band energies (52 atoms, 18 k-points, bands at 4 k-points): 5.3 min on 32 vCPUs (AMD EPYC).", "Our DFT code, r²SCAN single point with band energies (52 atoms, 30 k-points, bands at 4 k-points): 18 s on 16 vCPUs (AMD EPYC).", "Our DFT code, r²SCAN DFPT Γ-point phonons, permittivity and Born charges with their ground state (52 atoms, 24 k-points, further k-points of its own for the field's response): 6.8 min on 16 vCPUs (AMD EPYC).", "pydefect, finite-size charge corrections, 31 runs: 3 to 12 s each on 4 vCPUs, summing to 2.4 min.", "Its runs, timed or not, include those on the perfect crystal, and the semilocal search for the defect's structures."]}}